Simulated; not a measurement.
{"material": "amorphous Al₀.₇Si₀.₃O₀.₃₇N₀.₈₆ on 4H-SiC", "family": "amorphous insulators on GaN and silicon carbide", "design": {"channel": "4H-SiC", "host": "Al", "guest": "Si", "share": 0.3, "nitrogen": 0.7}, "what": "one periodic stack of amorphous Al₀.₇Si₀.₃O₀.₃₇N₀.₈₆ and 4H-SiC(0001), with two interfaces", "formula": "Al42C120H24N58O24Si138", "method": "Quenched from the melt with the learned potential PET-MAD, and partly relaxed in r²SCAN with the channel's inner planes held. The barriers use this stack's line-up, HSE06 edges for the channel, and dielectric-dependent PBE0 edges for the vibrating glass. The channel is two mirrored halves, whose backs are capped with hydrogen and face each other across a gap.", "check_against_measurements": {"summary": "Barriers for holes were compared with 18 photoemission values from three groups, mostly of simple oxides on GaN. A change of insulator within one group's values was 0.63 eV off, against 1.03 eV for predicting no change, but among the metal oxides alone it was hardly better than predicting no change. Barriers for electrons failed the same check (1.6 eV off, no better than no change), and oxynitrides, the interface's own dipole and the other properties are unchecked.", "properties": {"barrier for holes": {"bar": "missed, with an error in a change of 0.63 eV, where 0.5 was allowed and predicting no change gives 1.03", "least_change_taken_as_resolved": "0.65 eV"}}, "failed": {"barrier for electrons": "an error in a change of 1.63 eV, against a bar of 0.50 and 1.60 for predicting no change"}}, "known_limit": "Against 12 measured cases on GaN and SiC, ten of this method's conduction edges were within about 0.8 eV, as often high as low. MgO's was about 3 eV too low, and that of an oxide of Al and Ti 1.5 eV too high. So a change in the barrier for electrons between insulators was no better than predicting none.", "caveats": ["By our own rule, a cell is partly crystallised if its cations' strongest Bragg peak is over half a perfect crystal's. Glassy ones have 0.15 to 0.4 of it, and some lie between.", "The hybrid's gaps of these glasses can miss those of real films by about 2 eV either way. Silica's is 9.9 eV against a measured 8.9 (Afanas'ev and Stesmans, 2000), and MgO's barriers on GaN are 2.3 eV for holes and 0.1 for electrons, against a measured 1.2 and 2.8 (Supardan and colleagues, 2019)."], "quench_ps": 13.8, "partly_crystallised": false, "strongest_bragg_peak_of_the_cations": 0.22, "barriers_ev": {"electrons": 1.219, "holes": 0.451}, "r2scan_gap_at_one_k_point_ev": 1.756, "largest_force_left_ev_angstrom": 0.08, "structure_from_learned_potential": {"lattice_angstrom": [[9.228, 5.328, 0.0], [-9.228, 5.328, 0.0], [0.0, 0.0, 46.224]], "sites_fractional": [["Si", 0.0035, 0.5028, 0.5903], ["Si", 0.1669, 0.8355, 0.5946], ["Si", 0.9937, 0.0014, 0.5941], ["Si", 0.1713, 0.3381, 0.5913], ["Si", 0.341, 0.6739, 0.5918], ["Si", 0.333, 0.1738, 0.5903], ["Si", 0.5038, 0.506, 0.5927], ["Si", 0.6678, 0.8421, 0.5943], ["Si", 0.5023, 0.0128, 0.5952], ["Si", 0.6649, 0.3408, 0.5951], ["Si", 0.8317, 0.6707, 0.5947], ["Si", 0.8363, 0.1767, 0.5948], ["C", 0.1701, 0.6715, 0.5788], ["C", 0.3327, 0.0037, 0.58], ["C", 0.1624, 0.1668, 0.5788], ["C", 0.3377, 0.5056, 0.5785], ["C", 0.5033, 0.844, 0.5802], ["C", 0.5021, 0.3389, 0.5785], ["C", 0.6689, 0.674, 0.5794], ["C", 0.8331, 0.0077, 0.58], ["C", 0.6697, 0.1761, 0.5807], ["C", 0.8345, 0.5049, 0.5808], ["C", 0.9996, 0.8364, 0.581], ["C", 0.002, 0.3362, 0.5786], ["Si", 0.1675, 0.6679, 0.5381], ["Si", 0.3333, 0.9999, 0.5388], ["Si", 0.165, 0.1659, 0.5381], ["Si", 0.3345, 0.5011, 0.538], ["Si", 0.5011, 0.8357, 0.5389], ["Si", 0.5011, 0.3344, 0.5382], ["Si", 0.6672, 0.6683, 0.5388], ["Si", 0.8331, 0.0014, 0.5389], ["Si", 0.6671, 0.1683, 0.5393], ["Si", 0.8328, 0.5008, 0.5389], ["Si", 0.9996, 0.8337, 0.5392], ["Si", 0.9997, 0.333, 0.538], ["C", 0.1667, 0.5, 0.5249], ["C", 0.3333, 0.8333, 0.5249], ["C", 0.1667, 1.0, 0.5249], ["C", 0.3333, 0.3333, 0.5249], ["C", 0.5, 0.6667, 0.5249], ["C", 0.5, 0.1667, 0.5249], ["C", 0.6667, 0.5, 0.5249], ["C", 0.8333, 0.8333, 0.5249], ["C", 0.6667, 1.0, 0.5249], ["C", 0.8333, 0.3333, 0.5249], ["C", 0.0, 0.6667, 0.5249], ["C", 0.0, 0.1667, 0.5249], ["Si", 0.1667, 0.5, 0.4839], ["Si", 0.3333, 0.8333, 0.4839], ["Si", 0.1667, 1.0, 0.4839], ["Si", 0.3333, 0.3333, 0.4839], ["Si", 0.5, 0.6667, 0.4839], ["Si", 0.5, 0.1667, 0.4839], ["Si", 0.6667, 0.5, 0.4839], ["Si", 0.8333, 0.8333, 0.4839], ["Si", 0.6667, 1.0, 0.4839], ["Si", 0.8333, 0.3333, 0.4839], ["Si", 0.0, 0.6667, 0.4839], ["Si", 0.0, 0.1667, 0.4839], ["C", 0.1667, 0.6667, 0.4703], ["C", 0.3333, 0.0, 0.4703], ["C", 0.1667, 0.1667, 0.4703], ["C", 0.3333, 0.5, 0.4703], ["C", 0.5, 0.8333, 0.4703], ["C", 0.5, 0.3333, 0.4703], ["C", 0.6667, 0.6667, 0.4703], ["C", 0.8333, 0.0, 0.4703], ["C", 0.6667, 0.1667, 0.4703], ["C", 0.8333, 0.5, 0.4703], ["C", 0.0, 0.8333, 0.4703], ["C", 0.0, 0.3333, 0.4703], ["Si", 0.1667, 0.6667, 0.4294], ["Si", 0.3333, 0.0, 0.4294], ["Si", 0.1667, 0.1667, 0.4294], ["Si", 0.3333, 0.5, 0.4294], ["Si", 0.5, 0.8333, 0.4294], ["Si", 0.5, 0.3333, 0.4294], ["Si", 0.6667, 0.6667, 0.4294], ["Si", 0.8333, 0.0, 0.4294], ["Si", 0.6667, 0.1667, 0.4294], ["Si", 0.8333, 0.5, 0.4294], ["Si", 0.0, 0.8333, 0.4294], ["Si", 0.0, 0.3333, 0.4294], ["C", 1.0, 0.5, 0.4159], ["C", 0.1667, 0.8333, 0.4159], ["C", 0.0, 0.0, 0.4159], ["C", 0.1667, 0.3333, 0.4159], ["C", 0.3333, 0.6667, 0.4159], ["C", 0.3333, 0.1667, 0.4159], ["C", 0.5, 0.5, 0.4159], ["C", 0.6667, 0.8333, 0.4159], ["C", 0.5, 1.0, 0.4159], ["C", 0.6667, 0.3333, 0.4159], ["C", 0.8333, 0.6667, 0.4159], ["C", 0.8333, 0.1667, 0.4159], ["Si", 1.0, 0.5, 0.375], ["Si", 0.1667, 0.8333, 0.375], ["Si", 0.0, 0.0, 0.375], ["Si", 0.1667, 0.3333, 0.375], ["Si", 0.3333, 0.6667, 0.375], ["Si", 0.3333, 0.1667, 0.375], ["Si", 0.5, 0.5, 0.375], ["Si", 0.6667, 0.8333, 0.375], ["Si", 0.5, 1.0, 0.375], ["Si", 0.6667, 0.3333, 0.375], ["Si", 0.8333, 0.6667, 0.375], ["Si", 0.8333, 0.1667, 0.375], ["C", 0.1667, 0.6667, 0.3613], ["C", 0.3333, 0.0, 0.3613], ["C", 0.1667, 0.1667, 0.3613], ["C", 0.3333, 0.5, 0.3613], ["C", 0.5, 0.8333, 0.3613], ["C", 0.5, 0.3333, 0.3613], ["C", 0.6667, 0.6667, 0.3613], ["C", 0.8333, 0.0, 0.3613], ["C", 0.6667, 0.1667, 0.3613], ["C", 0.8333, 0.5, 0.3613], ["C", 0.0, 0.8333, 0.3613], ["C", 0.0, 0.3333, 0.3613], ["H", 0.1667, 0.6667, 0.3382], ["H", 0.3333, 0.0, 0.3382], ["H", 0.1667, 0.1667, 0.3382], ["H", 0.3333, 0.5, 0.3382], ["H", 0.5, 0.8333, 0.3382], ["H", 0.5, 0.3333, 0.3382], ["H", 0.6667, 0.6667, 0.3382], ["H", 0.8333, 0.0, 0.3382], ["H", 0.6667, 0.1667, 0.3382], ["H", 0.8333, 0.5, 0.3382], ["H", 0.0, 0.8333, 0.3382], ["H", 0.0, 0.3333, 0.3382], ["Si", 0.006, 0.5054, 0.9995], ["Si", 0.1718, 0.8393, 0.9956], ["Si", 0.0014, 0.0061, 0.9976], ["Si", 0.1729, 0.3406, 0.0017], ["Si", 0.3358, 0.6705, 0.9988], ["Si", 0.3361, 0.1722, 0.0001], ["Si", 0.5016, 0.5008, 0.0022], ["Si", 0.6688, 0.8305, 0.9993], ["Si", 0.5051, 0.9994, 0.0013], ["Si", 0.6695, 0.3338, 0.0019], ["Si", 0.8384, 0.6707, 0.0006], ["Si", 0.8357, 0.1725, 0.0006], ["C", 0.1701, 0.6725, 0.0126], ["C", 0.3367, 0.0029, 0.0118], ["C", 0.1685, 0.1697, 0.0134], ["C", 0.3378, 0.5052, 0.0143], ["C", 0.5041, 0.8333, 0.0133], ["C", 0.5036, 0.3359, 0.0146], ["C", 0.6696, 0.6672, 0.0137], ["C", 0.8332, 0.0009, 0.0125], ["C", 0.6683, 0.1675, 0.0147], ["C", 0.8371, 0.5016, 0.0135], ["C", 0.0059, 0.8402, 0.012], ["C", 0.0048, 0.339, 0.0141], ["Si", 0.167, 0.668, 0.0537], ["Si", 0.3327, 0.9996, 0.0538], ["Si", 0.1665, 0.1665, 0.0544], ["Si", 0.3336, 0.501, 0.0549], ["Si", 0.5007, 0.8332, 0.0544], ["Si", 0.5005, 0.3336, 0.0552], ["Si", 0.6674, 0.6671, 0.0548], ["Si", 0.8332, 0.9998, 0.054], ["Si", 0.667, 0.1665, 0.0551], ["Si", 0.8345, 0.5004, 0.0546], ["Si", 0.0019, 0.8352, 0.0535], ["Si", 0.0011, 0.3348, 0.0547], ["C", 0.1667, 0.5, 0.068], ["C", 0.3333, 0.8333, 0.068], ["C", 0.1667, 1.0, 0.068], ["C", 0.3333, 0.3333, 0.068], ["C", 0.5, 0.6667, 0.068], ["C", 0.5, 0.1667, 0.068], ["C", 0.6667, 0.5, 0.068], ["C", 0.8333, 0.8333, 0.068], ["C", 0.6667, 1.0, 0.068], ["C", 0.8333, 0.3333, 0.068], ["C", 0.0, 0.6667, 0.068], ["C", 0.0, 0.1667, 0.068], ["Si", 0.1667, 0.5, 0.1089], ["Si", 0.3333, 0.8333, 0.1089], ["Si", 0.1667, 1.0, 0.1089], ["Si", 0.3333, 0.3333, 0.1089], ["Si", 0.5, 0.6667, 0.1089], ["Si", 0.5, 0.1667, 0.1089], ["Si", 0.6667, 0.5, 0.1089], ["Si", 0.8333, 0.8333, 0.1089], ["Si", 0.6667, 1.0, 0.1089], ["Si", 0.8333, 0.3333, 0.1089], ["Si", 0.0, 0.6667, 0.1089], ["Si", 0.0, 0.1667, 0.1089], ["C", 0.1667, 0.6667, 0.1226], ["C", 0.3333, 0.0, 0.1226], ["C", 0.1667, 0.1667, 0.1226], ["C", 0.3333, 0.5, 0.1226], ["C", 0.5, 0.8333, 0.1226], ["C", 0.5, 0.3333, 0.1226], ["C", 0.6667, 0.6667, 0.1226], ["C", 0.8333, 0.0, 0.1226], ["C", 0.6667, 0.1667, 0.1226], ["C", 0.8333, 0.5, 0.1226], ["C", 0.0, 0.8333, 0.1226], ["C", 0.0, 0.3333, 0.1226], ["Si", 0.1667, 0.6667, 0.1634], ["Si", 0.3333, 0.0, 0.1634], ["Si", 0.1667, 0.1667, 0.1634], ["Si", 0.3333, 0.5, 0.1634], ["Si", 0.5, 0.8333, 0.1634], ["Si", 0.5, 0.3333, 0.1634], ["Si", 0.6667, 0.6667, 0.1634], ["Si", 0.8333, 0.0, 0.1634], ["Si", 0.6667, 0.1667, 0.1634], ["Si", 0.8333, 0.5, 0.1634], ["Si", 0.0, 0.8333, 0.1634], ["Si", 0.0, 0.3333, 0.1634], ["C", 1.0, 0.5, 0.1769], ["C", 0.1667, 0.8333, 0.1769], ["C", 0.0, 0.0, 0.1769], ["C", 0.1667, 0.3333, 0.1769], ["C", 0.3333, 0.6667, 0.1769], ["C", 0.3333, 0.1667, 0.1769], ["C", 0.5, 0.5, 0.1769], ["C", 0.6667, 0.8333, 0.1769], ["C", 0.5, 1.0, 0.1769], ["C", 0.6667, 0.3333, 0.1769], ["C", 0.8333, 0.6667, 0.1769], ["C", 0.8333, 0.1667, 0.1769], ["Si", 1.0, 0.5, 0.2179], ["Si", 0.1667, 0.8333, 0.2179], ["Si", 0.0, 0.0, 0.2179], ["Si", 0.1667, 0.3333, 0.2179], ["Si", 0.3333, 0.6667, 0.2179], ["Si", 0.3333, 0.1667, 0.2179], ["Si", 0.5, 0.5, 0.2179], ["Si", 0.6667, 0.8333, 0.2179], ["Si", 0.5, 1.0, 0.2179], ["Si", 0.6667, 0.3333, 0.2179], ["Si", 0.8333, 0.6667, 0.2179], ["Si", 0.8333, 0.1667, 0.2179], ["C", 0.1667, 0.6667, 0.2315], ["C", 0.3333, 0.0, 0.2315], ["C", 0.1667, 0.1667, 0.2315], ["C", 0.3333, 0.5, 0.2315], ["C", 0.5, 0.8333, 0.2315], ["C", 0.5, 0.3333, 0.2315], ["C", 0.6667, 0.6667, 0.2315], ["C", 0.8333, 0.0, 0.2315], ["C", 0.6667, 0.1667, 0.2315], ["C", 0.8333, 0.5, 0.2315], ["C", 0.0, 0.8333, 0.2315], ["C", 0.0, 0.3333, 0.2315], ["H", 0.1667, 0.6667, 0.2547], ["H", 0.3333, 0.0, 0.2547], ["H", 0.1667, 0.1667, 0.2547], ["H", 0.3333, 0.5, 0.2547], ["H", 0.5, 0.8333, 0.2547], ["H", 0.5, 0.3333, 0.2547], ["H", 0.6667, 0.6667, 0.2547], ["H", 0.8333, 0.0, 0.2547], ["H", 0.6667, 0.1667, 0.2547], ["H", 0.8333, 0.5, 0.2547], ["H", 0.0, 0.8333, 0.2547], ["H", 0.0, 0.3333, 0.2547], ["N", 0.7713, 0.3642, 0.9098], ["O", 0.7564, 0.3645, 0.7739], ["Si", 0.419, 0.3928, 0.7447], ["N", 0.6825, 0.0314, 0.6784], ["O", 0.5098, 0.9617, 0.7333], ["N", 0.6768, 0.8555, 0.6319], ["Al", 0.131, 0.5059, 0.7487], ["Al", 0.6551, 0.382, 0.7056], ["Al", 0.4639, 0.903, 0.8204], ["O", 0.6486, 0.7968, 0.9628], ["N", 0.0111, 0.2453, 0.9169], ["N", 0.4551, 0.5646, 0.7388], ["N", 0.6371, 0.5304, 0.6846], ["Al", 0.7198, 0.7136, 0.8097], ["Si", 0.922, 0.1243, 0.889], ["N", 0.8384, 0.6675, 0.9637], ["Si", 0.6509, 0.5075, 0.6466], ["Al", 0.9954, 0.9618, 0.9253], ["O", 0.6662, 0.3119, 0.9656], ["Al", 0.8823, 0.8942, 0.7561], ["N", 0.3409, 0.366, 0.9139], ["N", 0.6642, 0.5641, 0.9098], ["Al", 0.4298, 0.6443, 0.7742], ["N", 0.9051, 0.7387, 0.7428], ["N", 0.1563, 0.8288, 0.9575], ["Al", 0.7808, 0.0364, 0.796], ["N", 0.769, 0.8712, 0.7871], ["O", 0.4673, 0.0897, 0.9163], ["Si", 0.8133, 0.8233, 0.6456], ["N", 0.0716, 0.2056, 0.8677], ["Si", 0.0327, 0.5973, 0.6972], ["O", 0.2383, 0.5228, 0.7814], ["N", 0.0486, 0.0767, 0.7586], ["Si", 0.3152, 0.7229, 0.6961], ["Si", 0.8964, 0.3703, 0.7911], ["N", 0.3188, 0.3027, 0.7739], ["Al", 0.8471, 0.6909, 0.7003], ["N", 0.8743, 0.3867, 0.8271], ["Al", 0.7441, 0.2094, 0.8441], ["N", 0.854, 0.2001, 0.9642], ["Si", 0.3395, 0.338, 0.9488], ["N", 0.1808, 0.3381, 0.6286], ["Al", 0.8372, 0.3457, 0.9448], ["N", 0.3581, 0.8841, 0.6804], ["Al", 0.185, 0.3569, 0.8939], ["N", 0.4189, 0.4796, 0.8558], ["Al", 0.0334, 0.3472, 0.6472], ["N", 0.1815, 0.3466, 0.9632], ["N", 0.1834, 0.6672, 0.725], ["Si", 0.0028, 0.1965, 0.9512], ["Al", 0.1229, 0.2301, 0.7854], ["N", 0.8582, 0.4955, 0.7046], ["N", 0.1635, 0.805, 0.6314], ["N", 0.4874, 0.7386, 0.6899], ["O", 0.6599, 0.0476, 0.8198], ["O", 0.5043, 0.0948, 0.7798], ["Al", 0.5041, 0.8215, 0.9452], ["N", 0.8068, 0.6663, 0.6328], ["Si", 0.9111, 0.5741, 0.8325], ["Al", 0.3918, 0.3877, 0.8156], ["Al", 0.6875, 0.8918, 0.7014], ["N", 0.3413, 0.6749, 0.9622], ["Al", 0.155, 0.1507, 0.6476], ["N", 0.4229, 0.7552, 0.8471], ["N", 0.567, 0.2105, 0.6836], ["N", 0.5558, 0.3575, 0.7413], ["Al", 0.8634, 0.5824, 0.7693], ["O", 0.5119, 0.9993, 0.965], ["Si", 0.4062, 0.9522, 0.7604], ["Al", 0.6713, 0.8882, 0.8814], ["Al", 0.5202, 0.8707, 0.6525], ["O", 0.4951, 0.4918, 0.9651], ["Al", 0.1768, 0.8533, 0.8501], ["Al", 0.6384, 0.1845, 0.8944], ["Al", 0.2663, 0.9405, 0.9169], ["O", 0.3593, 0.9869, 0.8325], ["N", 0.653, 0.3492, 0.6332], ["N", 0.2574, 0.9639, 0.749], ["Al", 0.233, 0.1223, 0.7496], ["N", 0.1021, 0.6834, 0.8298], ["N", 0.51, 0.597, 0.8053], ["Al", 0.108, 0.8076, 0.7318], ["Si", 0.174, 0.312, 0.7016], ["Al", 0.1895, 0.5307, 0.9428], ["Al", 0.6817, 0.1906, 0.6519], ["Al", 0.3448, 0.4993, 0.6437], ["Al", 0.1935, 0.892, 0.6679], ["Al", 0.8733, 0.8057, 0.8646], ["O", 0.4888, 0.2849, 0.8134], ["N", 0.8108, 0.8406, 0.6824], ["O", 0.9607, 0.658, 0.9154], ["N", 0.5905, 0.2154, 0.8594], ["Al", 0.4339, 0.1587, 0.6524], ["N", 0.9236, 0.2216, 0.7826], ["Si", 0.8061, 0.536, 0.8983], ["N", 0.0155, 0.5373, 0.7745], ["N", 0.9757, 0.9914, 0.6328], ["N", 0.0495, 0.77, 0.6924], ["N", 0.8621, 0.935, 0.897], ["Si", 0.145, 0.1198, 0.8499], ["O", 0.3181, 0.444, 0.6822], ["N", 0.3572, 0.1976, 0.9632], ["Al", 0.5657, 0.2778, 0.7765], ["N", 0.8518, 0.2052, 0.6334], ["O", 0.1573, 0.0096, 0.911], ["Si", 0.443, 0.166, 0.8411], ["N", 0.0568, 0.9358, 0.8491], ["O", 0.248, 0.077, 0.6701], ["O", 0.0322, 0.5038, 0.6266], ["N", 0.1552, 0.5828, 0.6737], ["Si", 0.5034, 0.6518, 0.8413], ["O", 0.3239, 0.1838, 0.6256], ["O", 0.2533, 0.8328, 0.8861], ["O", 0.8027, 0.9845, 0.7318], ["O", 0.1902, 0.2251, 0.8197], ["Al", 0.8604, 0.0675, 0.6593], ["N", 0.9962, 0.0367, 0.9609], ["Si", 0.1778, 0.6577, 0.6397], ["Al", 0.9461, 0.1625, 0.7424], ["N", 0.69, 0.7714, 0.85], ["N", 0.5152, 0.8144, 0.9068], ["Al", 0.1855, 0.6528, 0.7984], ["N", 0.0059, 0.5157, 0.9602], ["N", 0.5114, 0.0352, 0.6325], ["O", 0.3163, 0.1739, 0.8591], ["N", 0.8237, 0.6201, 0.8058], ["N", 0.3808, 0.8067, 0.784], ["Si", 0.9946, 0.6752, 0.9494], ["Al", 0.5245, 0.0349, 0.6988], ["Al", 0.346, 0.728, 0.8849], ["N", 0.8547, 0.6127, 0.8647], ["N", 0.5053, 0.505, 0.63], ["N", 0.7568, 0.1041, 0.8779], ["Al", 0.4928, 0.4655, 0.8901], ["O", 0.2826, 0.2613, 0.7192], ["N", 0.0798, 0.3421, 0.7278], ["Al", 0.4949, 0.5749, 0.6994], ["Al", 0.6674, 0.6326, 0.9458], ["Al", 0.5011, 0.1598, 0.9511], ["N", 0.3407, 0.67, 0.6301], ["N", 0.0503, 0.2084, 0.6755], ["O", 0.2181, 0.5447, 0.9036]]}, "structure_after_r2scan": {"lattice_angstrom": [[9.228, 5.328, 0.0], [-9.228, 5.328, 0.0], [0.0, 0.0, 46.224]], "sites_fractional": [["Si", 0.0004, 0.4975, 0.5899], ["Si", 0.1635, 0.8286, 0.5946], ["Si", 0.9907, 0.995, 0.5939], ["Si", 0.168, 0.3324, 0.5914], ["Si", 0.3383, 0.6681, 0.5916], ["Si", 0.3302, 0.1684, 0.5906], ["Si", 0.5008, 0.5005, 0.5927], ["Si", 0.6659, 0.8372, 0.594], ["Si", 0.4989, 0.0065, 0.5948], ["Si", 0.6625, 0.335, 0.5949], ["Si", 0.8284, 0.6641, 0.5943], ["Si", 0.8334, 0.172, 0.5945], ["C", 0.1679, 0.6665, 0.5786], ["C", 0.3297, 0.9987, 0.58], ["C", 0.1605, 0.1623, 0.5788], ["C", 0.3347, 0.5005, 0.5785], ["C", 0.5006, 0.8384, 0.5801], ["C", 0.4992, 0.3339, 0.5786], ["C", 0.6662, 0.6691, 0.5793], ["C", 0.831, 0.0035, 0.5798], ["C", 0.6667, 0.1704, 0.5805], ["C", 0.8322, 0.4998, 0.5804], ["C", 0.9973, 0.8311, 0.5809], ["C", 0.9995, 0.3316, 0.5784], ["Si", 0.1673, 0.6671, 0.5381], ["Si", 0.3326, 0.9991, 0.5389], ["Si", 0.1647, 0.1651, 0.5382], ["Si", 0.334, 0.5002, 0.538], ["Si", 0.5007, 0.8347, 0.5388], ["Si", 0.5005, 0.3336, 0.5382], ["Si", 0.6666, 0.6674, 0.5387], ["Si", 0.8328, 0.0009, 0.5389], ["Si", 0.6667, 0.1675, 0.5392], ["Si", 0.8325, 0.4999, 0.5388], ["Si", 0.9994, 0.8329, 0.5392], ["Si", 0.9994, 0.3321, 0.538], ["C", 0.1667, 0.5, 0.5249], ["C", 0.3333, 0.8333, 0.5249], ["C", 0.1667, 1.0, 0.5249], ["C", 0.3333, 0.3333, 0.5249], ["C", 0.5, 0.6667, 0.5249], ["C", 0.5, 0.1667, 0.5249], ["C", 0.6667, 0.5, 0.5249], ["C", 0.8333, 0.8333, 0.5249], ["C", 0.6667, 1.0, 0.5249], ["C", 0.8333, 0.3333, 0.5249], ["C", 0.0, 0.6667, 0.5249], ["C", 0.0, 0.1667, 0.5249], ["Si", 0.1667, 0.5, 0.4839], ["Si", 0.3333, 0.8333, 0.4839], ["Si", 0.1667, 1.0, 0.4839], ["Si", 0.3333, 0.3333, 0.4839], ["Si", 0.5, 0.6667, 0.4839], ["Si", 0.5, 0.1667, 0.4839], ["Si", 0.6667, 0.5, 0.4839], ["Si", 0.8333, 0.8333, 0.4839], ["Si", 0.6667, 1.0, 0.4839], ["Si", 0.8333, 0.3333, 0.4839], ["Si", 0.0, 0.6667, 0.4839], ["Si", 0.0, 0.1667, 0.4839], ["C", 0.1667, 0.6667, 0.4703], ["C", 0.3333, 0.0, 0.4703], ["C", 0.1667, 0.1667, 0.4703], ["C", 0.3333, 0.5, 0.4703], ["C", 0.5, 0.8333, 0.4703], ["C", 0.5, 0.3333, 0.4703], ["C", 0.6667, 0.6667, 0.4703], ["C", 0.8333, 0.0, 0.4703], ["C", 0.6667, 0.1667, 0.4703], ["C", 0.8333, 0.5, 0.4703], ["C", 0.0, 0.8333, 0.4703], ["C", 0.0, 0.3333, 0.4703], ["Si", 0.1667, 0.6667, 0.4294], ["Si", 0.3333, 0.0, 0.4294], ["Si", 0.1667, 0.1667, 0.4294], ["Si", 0.3333, 0.5, 0.4294], ["Si", 0.5, 0.8333, 0.4294], ["Si", 0.5, 0.3333, 0.4294], ["Si", 0.6667, 0.6667, 0.4294], ["Si", 0.8333, 0.0, 0.4294], ["Si", 0.6667, 0.1667, 0.4294], ["Si", 0.8333, 0.5, 0.4294], ["Si", 0.0, 0.8333, 0.4294], ["Si", 0.0, 0.3333, 0.4294], ["C", 1.0, 0.5, 0.4159], ["C", 0.1667, 0.8333, 0.4159], ["C", 0.0, 0.0, 0.4159], ["C", 0.1667, 0.3333, 0.4159], ["C", 0.3333, 0.6667, 0.4159], ["C", 0.3333, 0.1667, 0.4159], ["C", 0.5, 0.5, 0.4159], ["C", 0.6667, 0.8333, 0.4159], ["C", 0.5, 1.0, 0.4159], ["C", 0.6667, 0.3333, 0.4159], ["C", 0.8333, 0.6667, 0.4159], ["C", 0.8333, 0.1667, 0.4159], ["Si", 1.0, 0.5, 0.375], ["Si", 0.1667, 0.8333, 0.375], ["Si", 0.0, 0.0, 0.375], ["Si", 0.1667, 0.3333, 0.375], ["Si", 0.3333, 0.6667, 0.375], ["Si", 0.3333, 0.1667, 0.375], ["Si", 0.5, 0.5, 0.375], ["Si", 0.6667, 0.8333, 0.375], ["Si", 0.5, 1.0, 0.375], ["Si", 0.6667, 0.3333, 0.375], ["Si", 0.8333, 0.6667, 0.375], ["Si", 0.8333, 0.1667, 0.375], ["C", 0.1667, 0.6667, 0.3613], ["C", 0.3333, 0.0, 0.3613], ["C", 0.1667, 0.1667, 0.3613], ["C", 0.3333, 0.5, 0.3613], ["C", 0.5, 0.8333, 0.3613], ["C", 0.5, 0.3333, 0.3613], ["C", 0.6667, 0.6667, 0.3613], ["C", 0.8333, 0.0, 0.3613], ["C", 0.6667, 0.1667, 0.3613], ["C", 0.8333, 0.5, 0.3613], ["C", 0.0, 0.8333, 0.3613], ["C", 0.0, 0.3333, 0.3613], ["H", 0.1667, 0.6667, 0.3382], ["H", 0.3333, 0.0, 0.3382], ["H", 0.1667, 0.1667, 0.3382], ["H", 0.3333, 0.5, 0.3382], ["H", 0.5, 0.8333, 0.3382], ["H", 0.5, 0.3333, 0.3382], ["H", 0.6667, 0.6667, 0.3382], ["H", 0.8333, 0.0, 0.3382], ["H", 0.6667, 0.1667, 0.3382], ["H", 0.8333, 0.5, 0.3382], ["H", 0.0, 0.8333, 0.3382], ["H", 0.0, 0.3333, 0.3382], ["Si", 0.0022, 0.4999, 0.9996], ["Si", 0.1673, 0.8329, 0.9952], ["Si", 0.9984, 0.0012, 0.9977], ["Si", 0.1694, 0.3354, 0.0016], ["Si", 0.3322, 0.6656, 0.9986], ["Si", 0.3334, 0.1676, 0.0001], ["Si", 0.4982, 0.4964, 0.0019], ["Si", 0.6655, 0.8264, 0.9992], ["Si", 0.5023, 0.9952, 0.0012], ["Si", 0.6658, 0.329, 0.0019], ["Si", 0.8347, 0.6665, 0.0002], ["Si", 0.8324, 0.1673, 0.0006], ["C", 0.1668, 0.6678, 0.0126], ["C", 0.3335, 0.9981, 0.0117], ["C", 0.166, 0.1656, 0.0135], ["C", 0.3347, 0.5009, 0.0142], ["C", 0.5009, 0.8294, 0.0133], ["C", 0.5009, 0.3324, 0.0146], ["C", 0.6665, 0.6633, 0.0135], ["C", 0.8304, 0.9967, 0.0126], ["C", 0.6656, 0.1636, 0.0148], ["C", 0.8338, 0.4978, 0.0133], ["C", 0.0027, 0.8356, 0.0119], ["C", 0.0019, 0.3344, 0.0141], ["Si", 0.1665, 0.6672, 0.0537], ["Si", 0.3322, 0.9988, 0.0537], ["Si", 0.1662, 0.1659, 0.0543], ["Si", 0.3333, 0.5003, 0.0548], ["Si", 0.5003, 0.8325, 0.0543], ["Si", 0.5002, 0.3332, 0.055], ["Si", 0.6668, 0.6663, 0.0546], ["Si", 0.8325, 0.9989, 0.0539], ["Si", 0.6665, 0.1658, 0.0551], ["Si", 0.8339, 0.4997, 0.0544], ["Si", 0.0014, 0.8344, 0.0534], ["Si", 0.0007, 0.3341, 0.0547], ["C", 0.1667, 0.5, 0.068], ["C", 0.3333, 0.8333, 0.068], ["C", 0.1667, 1.0, 0.068], ["C", 0.3333, 0.3333, 0.068], ["C", 0.5, 0.6667, 0.068], ["C", 0.5, 0.1667, 0.068], ["C", 0.6667, 0.5, 0.068], ["C", 0.8333, 0.8333, 0.068], ["C", 0.6667, 1.0, 0.068], ["C", 0.8333, 0.3333, 0.068], ["C", 0.0, 0.6667, 0.068], ["C", 0.0, 0.1667, 0.068], ["Si", 0.1667, 0.5, 0.1089], ["Si", 0.3333, 0.8333, 0.1089], ["Si", 0.1667, 1.0, 0.1089], ["Si", 0.3333, 0.3333, 0.1089], ["Si", 0.5, 0.6667, 0.1089], ["Si", 0.5, 0.1667, 0.1089], ["Si", 0.6667, 0.5, 0.1089], ["Si", 0.8333, 0.8333, 0.1089], ["Si", 0.6667, 1.0, 0.1089], ["Si", 0.8333, 0.3333, 0.1089], ["Si", 0.0, 0.6667, 0.1089], ["Si", 0.0, 0.1667, 0.1089], ["C", 0.1667, 0.6667, 0.1226], ["C", 0.3333, 0.0, 0.1226], ["C", 0.1667, 0.1667, 0.1226], ["C", 0.3333, 0.5, 0.1226], ["C", 0.5, 0.8333, 0.1226], ["C", 0.5, 0.3333, 0.1226], ["C", 0.6667, 0.6667, 0.1226], ["C", 0.8333, 0.0, 0.1226], ["C", 0.6667, 0.1667, 0.1226], ["C", 0.8333, 0.5, 0.1226], ["C", 0.0, 0.8333, 0.1226], ["C", 0.0, 0.3333, 0.1226], ["Si", 0.1667, 0.6667, 0.1634], ["Si", 0.3333, 0.0, 0.1634], ["Si", 0.1667, 0.1667, 0.1634], ["Si", 0.3333, 0.5, 0.1634], ["Si", 0.5, 0.8333, 0.1634], ["Si", 0.5, 0.3333, 0.1634], ["Si", 0.6667, 0.6667, 0.1634], ["Si", 0.8333, 0.0, 0.1634], ["Si", 0.6667, 0.1667, 0.1634], ["Si", 0.8333, 0.5, 0.1634], ["Si", 0.0, 0.8333, 0.1634], ["Si", 0.0, 0.3333, 0.1634], ["C", 1.0, 0.5, 0.1769], ["C", 0.1667, 0.8333, 0.1769], ["C", 0.0, 0.0, 0.1769], ["C", 0.1667, 0.3333, 0.1769], ["C", 0.3333, 0.6667, 0.1769], ["C", 0.3333, 0.1667, 0.1769], ["C", 0.5, 0.5, 0.1769], ["C", 0.6667, 0.8333, 0.1769], ["C", 0.5, 1.0, 0.1769], ["C", 0.6667, 0.3333, 0.1769], ["C", 0.8333, 0.6667, 0.1769], ["C", 0.8333, 0.1667, 0.1769], ["Si", 1.0, 0.5, 0.2179], ["Si", 0.1667, 0.8333, 0.2179], ["Si", 0.0, 0.0, 0.2179], ["Si", 0.1667, 0.3333, 0.2179], ["Si", 0.3333, 0.6667, 0.2179], ["Si", 0.3333, 0.1667, 0.2179], ["Si", 0.5, 0.5, 0.2179], ["Si", 0.6667, 0.8333, 0.2179], ["Si", 0.5, 1.0, 0.2179], ["Si", 0.6667, 0.3333, 0.2179], ["Si", 0.8333, 0.6667, 0.2179], ["Si", 0.8333, 0.1667, 0.2179], ["C", 0.1667, 0.6667, 0.2315], ["C", 0.3333, 0.0, 0.2315], ["C", 0.1667, 0.1667, 0.2315], ["C", 0.3333, 0.5, 0.2315], ["C", 0.5, 0.8333, 0.2315], ["C", 0.5, 0.3333, 0.2315], ["C", 0.6667, 0.6667, 0.2315], ["C", 0.8333, 0.0, 0.2315], ["C", 0.6667, 0.1667, 0.2315], ["C", 0.8333, 0.5, 0.2315], ["C", 0.0, 0.8333, 0.2315], ["C", 0.0, 0.3333, 0.2315], ["H", 0.1667, 0.6667, 0.2547], ["H", 0.3333, 0.0, 0.2547], ["H", 0.1667, 0.1667, 0.2547], ["H", 0.3333, 0.5, 0.2547], ["H", 0.5, 0.8333, 0.2547], ["H", 0.5, 0.3333, 0.2547], ["H", 0.6667, 0.6667, 0.2547], ["H", 0.8333, 0.0, 0.2547], ["H", 0.6667, 0.1667, 0.2547], ["H", 0.8333, 0.5, 0.2547], ["H", 0.0, 0.8333, 0.2547], ["H", 0.0, 0.3333, 0.2547], ["N", 0.7587, 0.3439, 0.91], ["O", 0.7437, 0.3393, 0.7735], ["Si", 0.4069, 0.3686, 0.7447], ["N", 0.6727, 0.0134, 0.6781], ["O", 0.4972, 0.9389, 0.7329], ["N", 0.6744, 0.8485, 0.6317], ["Al", 0.1192, 0.4815, 0.7486], ["Al", 0.645, 0.3609, 0.7052], ["Al", 0.4502, 0.8776, 0.8202], ["O", 0.643, 0.7901, 0.9628], ["N", 0.0039, 0.2267, 0.9164], ["N", 0.442, 0.5403, 0.7389], ["N", 0.6303, 0.5128, 0.6845], ["Al", 0.7065, 0.6891, 0.8098], ["Si", 0.9127, 0.104, 0.889], ["N", 0.8339, 0.662, 0.9631], ["Si", 0.645, 0.4946, 0.6464], ["Al", 0.9873, 0.9479, 0.9259], ["O", 0.6602, 0.3033, 0.9657], ["Al", 0.8704, 0.8687, 0.7561], ["N", 0.3333, 0.3514, 0.9138], ["N", 0.656, 0.549, 0.9098], ["Al", 0.4168, 0.619, 0.7744], ["N", 0.891, 0.7117, 0.7423], ["N", 0.1494, 0.818, 0.957], ["Al", 0.7663, 0.0099, 0.7954], ["N", 0.7552, 0.8448, 0.7868], ["O", 0.4562, 0.0721, 0.9163], ["Si", 0.8077, 0.8107, 0.6455], ["N", 0.0617, 0.1836, 0.8675], ["Si", 0.0234, 0.5736, 0.6968], ["O", 0.2252, 0.4982, 0.7814], ["N", 0.0367, 0.0518, 0.7581], ["Si", 0.3078, 0.7028, 0.6961], ["Si", 0.8835, 0.345, 0.7908], ["N", 0.3063, 0.277, 0.7736], ["Al", 0.8361, 0.6689, 0.6998], ["N", 0.861, 0.3612, 0.8268], ["Al", 0.7309, 0.1835, 0.8438], ["N", 0.8502, 0.1923, 0.9642], ["Si", 0.3337, 0.329, 0.9487], ["N", 0.1752, 0.3283, 0.6286], ["Al", 0.8297, 0.3347, 0.9451], ["N", 0.3489, 0.8632, 0.68], ["Al", 0.177, 0.3385, 0.8931], ["N", 0.4049, 0.4547, 0.8558], ["Al", 0.0286, 0.3376, 0.6479], ["N", 0.1762, 0.3389, 0.9629], ["N", 0.1733, 0.6427, 0.7244], ["Si", 0.9975, 0.187, 0.951], ["Al", 0.1105, 0.2038, 0.7853], ["N", 0.8487, 0.4677, 0.703], ["N", 0.1574, 0.7924, 0.6313], ["N", 0.4787, 0.7178, 0.6896], ["O", 0.647, 0.0214, 0.8195], ["O", 0.4925, 0.0708, 0.7793], ["Al", 0.4973, 0.8116, 0.9449], ["N", 0.8001, 0.6551, 0.6322], ["Si", 0.897, 0.5492, 0.8324], ["Al", 0.3791, 0.3625, 0.8156], ["Al", 0.6801, 0.8733, 0.7007], ["N", 0.3347, 0.6668, 0.962], ["Al", 0.1469, 0.1369, 0.6476], ["N", 0.4069, 0.729, 0.8467], ["N", 0.5543, 0.1903, 0.6829], ["N", 0.5445, 0.3346, 0.7409], ["Al", 0.849, 0.5568, 0.7694], ["O", 0.5083, 0.9928, 0.9649], ["Si", 0.3938, 0.9274, 0.7603], ["Al", 0.6622, 0.8682, 0.8818], ["Al", 0.5108, 0.8565, 0.652], ["O", 0.49, 0.4852, 0.9647], ["Al", 0.1623, 0.8282, 0.8497], ["Al", 0.6281, 0.1632, 0.8942], ["Al", 0.2574, 0.925, 0.9162], ["O", 0.3451, 0.9615, 0.832], ["N", 0.6507, 0.3405, 0.6328], ["N", 0.245, 0.9386, 0.7484], ["Al", 0.2211, 0.0974, 0.7495], ["N", 0.0874, 0.6583, 0.8294], ["N", 0.4971, 0.5721, 0.8055], ["Al", 0.0939, 0.7806, 0.7322], ["Si", 0.1638, 0.2911, 0.7015], ["Al", 0.1845, 0.5199, 0.9428], ["Al", 0.6737, 0.1808, 0.6514], ["Al", 0.3388, 0.4879, 0.6441], ["Al", 0.1818, 0.8716, 0.6685], ["Al", 0.8601, 0.7819, 0.865], ["O", 0.4749, 0.2586, 0.8132], ["N", 0.802, 0.8194, 0.682], ["O", 0.9499, 0.6376, 0.9153], ["N", 0.5774, 0.1888, 0.8591], ["Al", 0.4194, 0.1334, 0.6524], ["N", 0.9109, 0.1958, 0.7821], ["Si", 0.7944, 0.5157, 0.8984], ["N", 0.0023, 0.5127, 0.7741], ["N", 0.9688, 0.9803, 0.6323], ["N", 0.0383, 0.7452, 0.6924], ["N", 0.8519, 0.9149, 0.8973], ["Si", 0.1326, 0.0949, 0.8499], ["O", 0.3095, 0.4242, 0.6823], ["N", 0.353, 0.1906, 0.9631], ["Al", 0.553, 0.2536, 0.7763], ["N", 0.8456, 0.1969, 0.6332], ["O", 0.1469, 0.9926, 0.9108], ["Si", 0.4296, 0.14, 0.8409], ["N", 0.0424, 0.9105, 0.8489], ["O", 0.2354, 0.0557, 0.6697], ["O", 0.0282, 0.4946, 0.6259], ["N", 0.1478, 0.5631, 0.6728], ["Si", 0.4893, 0.6276, 0.8414], ["O", 0.319, 0.1734, 0.626], ["O", 0.2424, 0.8136, 0.8859], ["O", 0.7913, 0.9611, 0.7316], ["O", 0.1783, 0.1994, 0.8196], ["Al", 0.8483, 0.0543, 0.6578], ["N", 0.9925, 0.0289, 0.961], ["Si", 0.1731, 0.6459, 0.6394], ["Al", 0.9349, 0.1384, 0.7422], ["N", 0.6766, 0.7477, 0.8503], ["N", 0.5054, 0.796, 0.9065], ["Al", 0.1716, 0.6265, 0.7984], ["N", 0.9995, 0.5062, 0.9602], ["N", 0.5045, 0.0236, 0.6321], ["O", 0.3031, 0.1475, 0.8589], ["N", 0.8086, 0.5941, 0.8057], ["N", 0.3682, 0.7815, 0.7837], ["Si", 0.9875, 0.6638, 0.949], ["Al", 0.5151, 0.0156, 0.6987], ["Al", 0.3353, 0.7086, 0.8848], ["N", 0.8409, 0.5881, 0.8646], ["N", 0.5004, 0.4963, 0.63], ["N", 0.7472, 0.0831, 0.8778], ["Al", 0.4848, 0.4504, 0.8901], ["O", 0.2702, 0.2374, 0.719], ["N", 0.0682, 0.3187, 0.7276], ["Al", 0.4868, 0.555, 0.6998], ["Al", 0.6621, 0.6256, 0.9452], ["Al", 0.4951, 0.1511, 0.9506], ["N", 0.3373, 0.6608, 0.6299], ["N", 0.0408, 0.1919, 0.6749], ["O", 0.209, 0.5275, 0.9037]]}, "definitions": "The barrier for holes is the channel's valence edge less the insulator's, and that for electrons is the insulator's conduction edge less the channel's. By our own rule, the glass's valence edge passes over one filled level for every 20 anions, which in oxides usually puts it 0.2 to 0.7 eV under the highest, and with nitrogen can put it further. Its conduction edge passes over up to as many empty levels that are spread over fewer than ten atoms.", "run_times": ["r²SCAN and HSE06 on the channel's crystal (8 atoms): 8 s on 16 vCPUs (Intel Xeon).", "melt, quench and vibrations of the glass with PET-MAD, 6 runs (133 atoms): 2,437 to 2,670 s each on 4 vCPUs (AMD EPYC).", "r²SCAN relaxation of the glass in the DFT code, 6 runs (133 atoms): 77 to 305 s each on 16 vCPUs (AMD EPYC, Intel Xeon).", "levels of the glass in the DFT code, once with HSE06 and twice with dielectric-dependent PBE0, 6 runs (133 atoms): 147 to 272 s each on 16 vCPUs (AMD EPYC, Intel Xeon).", "melt and quench of the insulator on the channel with PET-MAD, 10 runs (310 atoms): 825 to 1,618 s each on 16 vCPUs (AMD EPYC, Intel Xeon).", "r²SCAN relaxation of the stack in the DFT code, 10 runs (406 atoms): 157 to 269 s each on 16 vCPUs (AMD EPYC, Intel Xeon)."]}